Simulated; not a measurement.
{"formula": "RuO2", "space_group": "P4_2/mnm", "property": "core-level shift in X-ray photoemission", "of": {"line": "O 1s", "reference": "IrO₂, in space group 136"}, "method": {"name": "r²SCAN without spin–orbit coupling, with a core electron lifted to the Fermi level on one atom in a supercell of 48 atoms, and the valence electrons relaxed (ΔSCF). Our own script subtracts the reference crystal's result", "program": "VASP 6.6.1", "known_error": "Our only tests on magnets were ten lines of Fe, Co, Ni, NiO, Co₃Sn₂S₂, CuBi₂O₄ and VN (to which r²SCAN gives moments), of which divalent Cu's lay 1.5 eV below the measured one, and the others from 0.7 below to 0.4 above, while in ionic oxides without moments most lines were about 1 eV too high."}, "notes": ["The spins were started in the crystal's antiferromagnetic order. The reference, IrO₂, is calculated with no moments allowed, so any shift includes what the moments themselves do.", "A positive shift is a higher binding energy than the reference's. The initial-state part is from the level's depth in the ground state, and the screening part is positive where the hole is screened less well than in the reference. Satellites, vibrations and surfaces are left out.", "The level's depth is from the crystal's own cell, and the screening part from two runs of the supercell with the same settings, with the hole and without. There the hole's atom is a species of its own, and the others may have softer PAW files.", "The reference was calculated at its measured structure.", "The remaining notes are on the crystal's structure and ground state.", "Without a U, r²SCAN can turn an insulating oxide or halide with moments into a metal.", "r²SCAN can give a metal moments that are too large, or that the real one lacks, and can choose the wrong order."], "caution": "Some of these results are doubtful; see the notes after them.", "values": {"binding_energy_from_the_fermi_level_eV": 529.26, "binding_energy_shift_eV": -0.74, "initial_state_part_eV": -0.69, "screening_part_eV": -0.05, "counted_from": "the Fermi level", "reference_counted_from": "the Fermi level"}, "structure": {"cell": {"a": 4.497, "c": 3.111}, "sites": [["Ru", "2a", 0, 0, 0], ["O", "4f", 0.3045, 0.3045, 0]], "relaxed_in": "r²SCAN", "starting_structure": "a measured one from the Crystallography Open Database"}, "ground_state": {"method": "r²SCAN", "program": "our DFT code", "energy_above_hull_meV_per_atom": 0, "magnetic_order": "antiferromagnetic"}, "notes_on_the_results": {"notes": ["A magnetic oxide or halide that has no gap here may be a false metal, whose orbitals can rearrange throughout the supercell once the hole lowers the symmetry, and so make the hole too cheap. A cell of 24 atoms gives the same cost within 0.1 eV, which shows no sign of such a rearrangement. It doesn't tell whether the real crystal has a gap.", "The remaining notes are on the crystal's structure and ground state.", "The ground state leaves out spin–orbit coupling, which is strong on Ru, and can change or remove the moments, and with them the order and any gap."]}, "run_times": {"this_property": ["VASP, r²SCAN ground state with its core levels, 2 runs (6 atoms, 1,408 k-points): 56 s (spin-polarised) and 61 s on 16 vCPUs.", "VASP, r²SCAN ΔSCF core-level binding energy from a ground state and a core-hole run, 3 runs: from 5.3 min (24 atoms, 5×5×5 k-mesh, spin-polarised) to 20 min (48 atoms, 75 k-points, spin-polarised) on 16 vCPUs, summing to 40 min.", "Together these used 11 vCPU-hours.", "Its runs, timed or not, include those on its reference."]}}